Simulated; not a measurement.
{"formula": "Ba2CoRuO6", "space_group": "C2/m", "property": "surface energy and band edges", "of": {"face": "(1 1 0)", "termination": "half a plane of Co, with Ba at 0.62 Å beneath it as cut"}, "method": {"name": "r²SCAN+U (U = 2.3 eV on Co) on a slab, with HSE06 for the band edges that are marked so", "program": "dft", "known_error": "Magnets with a gap are untested, and on ten faces of other crystals ionisation energies were on average 0.8 eV too low in r²SCAN and 0.4 eV off in HSE06, and up to 1.7 and 1.1 too low. No slab in those tests had a U."}, "notes": ["The slab was started in the crystal's magnetic order, and no other was tried at the face.", "The band edges are the crystal's own, and leave out the face's states in the gap.", "The moments are sizes, for each element's outermost atoms, however deep those lie. Each is within a sphere whose radius is about 0.4 of its atom's shortest bond, so a change in that bond at the face changes the value by that alone.", "The cut leaves half of one plane on each side, and a face that ends in a whole plane can have very different values.", "The cut breaks 25.7 Ba–O (2.83 to 3.05 Å) and 5.5 Co–O (1.87 to 2.10 Å) bonds per nm², for the two new faces together.", "The slab is bare and stoichiometric. A learned potential (PET-OMat) chose its cut and starting positions, from which r²SCAN+U relaxed it, with its middle held. A reconstruction may have been missed.", "The remaining notes are on the crystal's structure and ground state.", "r²SCAN+U can choose the wrong magnetic order, or give one to a crystal that really has none.", "With a U, an order of the d orbitals can distort a crystal far more than it really does."], "caution": "Some of these results are doubtful; see the notes after them.", "structure": {"cell": {"a": 9.806, "b": 5.789, "c": 10.046, "beta": 110.58}, "sites": [["Ba", "4i", 0.1262, 0, 0.3892], ["Ba", "4i", 0.2915, 0, 0.8604], ["Co", "2a", 0, 0, 0], ["Co", "2d", 0, 0.5, 0.5], ["Ru", "4i", 0.4041, 0, 0.2301], ["O", "4i", 0.1944, 0, 0.1229], ["O", "4i", 0.3969, 0, 0.6305], ["O", "8j", 0.0536, 0.2588, 0.88], ["O", "8j", 0.1218, 0.2772, 0.6292]], "relaxed_in": "r²SCAN+U (U = 2.3 eV on Co)", "starting_structure": "a guess, made by putting other elements into another crystal's structure, and relaxing or resizing it with learned potentials", "slab": {"atoms": 200, "thickness_A": 24.5, "surface_cell": {"a": 10.05, "b": 11.39, "gamma": 107.6}}}, "values": {"surface_energy_J_per_m2": 0.88, "ionisation_energy_eV": 3.99, "electron_affinity_eV": 3.12, "ionisation_energy_hse06_eV": 4.94, "electron_affinity_hse06_eV": 2.65, "gap_at_face_eV": 0.67, "filled_surface_states_above_valence_top_eV": 0.21, "tensile_surface_stress_averaged_over_directions_N_per_m": 0.1, "outer_atoms_move_out_from_slab_middle_A": {"Co": -0.59}, "moment_within_spheres_of_topmost_atoms_μB": {"Co": 2.57, "Ru": 1.33}, "their_moment_within_spheres_in_the_crystal_μB": {"Co": 2.87, "Ru": 1.41}}, "ground_state": {"method": "r²SCAN+U", "program": "dft", "energy_above_hull_meV_per_atom": 0, "magnetic_order": "antiferromagnetic", "kind_of_order_is_decided_in_this_method": false}, "notes_on_the_results": {"notes": ["In HSE06 the crystal and the slab may have their open shells in different states, so its band edges are less sure.", "In the slab's middle, the orbitals that have a U started from the crystal's own filling. Near its faces they went on from a thinner slab's, which had started from that too. The free atoms were slightly shaken. Some or all of the outer Co ions ended in another filling than the crystal's. The outer ions' other fillings weren't searched, and one may lie lower.", "Another cut of this face, which the learned potential puts about as low or lower, wasn't calculated to the end or failed a check.", "The remaining notes are on the crystal's structure and ground state.", "The crystal's relaxation began in space group R-3m with 20 atoms in the primitive cell, and didn't keep that symmetry.", "The magnetic order is undecided, since the states that were compared may fill their orbitals differently.", "Against the structure on which the magnetic orders were first compared, the lowest one's relaxation strains the crystal by up to 2.3% and shifts atoms by up to 0.18 Å.", "The crystal has moments on Ru, which has no U, and in our tests on such compounds the gap in r²SCAN+U was typically a third of HSE06's.", "The ground state leaves out spin–orbit coupling, which is strong on Ru, and can change or remove the moments, and with them the order and any gap."]}, "run_times": {"this_property": ["The learned potential PET-OMat, first guess at the structure, which DFT may not use (40 atoms): 10 s on 4 vCPUs (Intel Xeon).", "The learned potential PET-OMat, screening and relaxations of candidate slabs, 5 runs: from 8 s (at most 96 atoms) to 14 min (at most 200 atoms, 11 faces) on 16 vCPUs, summing to 22 min.", "r²SCAN+U single point, 11 runs (spin-polarised): from 27 s (40 atoms, 60 k-points) to 1.7 h (200 atoms, 9 k-points, cell with vacuum) on 16 vCPUs (Intel Xeon), summing to 2.7 h.", "r²SCAN+U single point, 3 runs (spin-polarised, cell with vacuum): from 9.7 min (120 atoms, 30 k-points) to 55 min (200 atoms, 30 k-points) on 32 vCPUs, summing to 81 min.", "r²SCAN+U relaxation in a fixed cell, 7 runs (spin-polarised): from 3.0 min (40 atoms, 60 k-points, 6 steps) to 52 min (120 atoms, 8 k-points, cell with vacuum, 12 steps) on 16 vCPUs (Intel Xeon), summing to 2.0 h.", "r²SCAN+U relaxation in a fixed cell, 2 runs (spin-polarised, cell with vacuum): 16 min (200 atoms, 6 k-points, 7 steps) and 20 min (120 atoms, 14 k-points, 8 steps) on 32 vCPUs (Intel Xeon).", "r²SCAN+U single point with band energies, 3 runs (spin-polarised): from 9 s (40 atoms, 18 k-points, bands at 1 k-point) to 41 min (200 atoms, 9 k-points, bands at 14 k-points, cell with vacuum) on 16 vCPUs, summing to 41 min.", "HSE06 single point with band energies (40 atoms, 18 k-points, bands at 3 k-points, spin-polarised): 1.7 min on 32 vCPUs (Intel Xeon).", "HSE06 single point, with its SCF unconverged (120 atoms, 4 k-points, spin-polarised, cell with vacuum): 43 min on 32 vCPUs (AMD EPYC).", "HSE06 single point (120 atoms, 4 k-points, spin-polarised, cell with vacuum): 3.9 h on 32 vCPUs (AMD EPYC).", "r²SCAN+U single point, with its SCF unconverged, 2 runs (120 atoms, 15 k-points, spin-polarised, cell with vacuum): 75 min to 3.3 h each on 32 vCPUs.", "r²SCAN+U single point, out of memory, 2 runs (spin-polarised, cell with vacuum): 7 s (120 atoms, 15 k-points) and 25 s (200 atoms, 30 k-points) on 32 vCPUs.", "Together these used 449 vCPU-hours.", "These runs were for 6 cuts of its faces together."]}}